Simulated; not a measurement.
{"formula": "Ni6RuPt", "space_group": "P4/mmm", "property": "electric field gradients and quadrupole couplings", "method": {"name": "r²SCAN", "program": "our DFT code", "known_error": "These runs use our DFT code's usual PAW data, as the ground state did."}, "notes": ["The gradients are for atoms at rest. Vzz is the tensor's principal value of largest size. A coupling is the size of eQVzz/h, for the isotope's tabulated quadrupole moment Q (Stone, IAEA, INDC(NDS)-0833, 2021). A site's number counts its element's sites in the structure's order.", "Spin–orbit coupling is left out, which can move the gradients at and beside Pt. In our tests it moved some heavy elements' by next to nothing, and Bi's in Bi₂Se₃ by over half.", "We haven't compared a gradient at Pt with measurement, so the known error doesn't cover it.", "The gradients are those of the magnetic state, whose order, uneven filling of the orbitals or slight distortion can give a site a gradient or an asymmetry that the structure's symmetry forbids. Where it makes a site's atoms differ, the largest is given. An NQR line leaves out the hyperfine field of that order, which would split it.", "The remaining notes are on the crystal's structure and ground state.", "The magnetic orders were compared without spin–orbit coupling, which is strong on Ru, and can change which is lowest.", "r²SCAN can give a metal moments that are too large, or that the real one lacks, and can choose the wrong order."], "caution": "Some of these results are doubtful; see the notes after them.", "structure": {"cell": {"a": 3.619, "c": 7.19}, "sites": [["Ni", "1a", 0, 0, 0], ["Ni", "1b", 0, 0, 0.5], ["Ni", "4i", 0, 0.5, 0.2451], ["Ru", "1c", 0.5, 0.5, 0], ["Pt", "1d", 0.5, 0.5, 0.5]], "relaxed_in": "r²SCAN", "starting_structure": "a calculated one from the Alexandria database"}, "values": {"sites": {"Ni1": {"Vzz_1e21_V_per_m2": 1.98, "asymmetry": 0.0, "isotope": "61Ni", "quadrupole_coupling_size_MHz": 7.75, "highest_NQR_line_MHz": 3.88}, "Ni2": {"Vzz_1e21_V_per_m2": 1.97, "asymmetry": 0.0, "isotope": "61Ni", "quadrupole_coupling_size_MHz": 7.73, "highest_NQR_line_MHz": 3.87}, "Ni3": {"Vzz_1e21_V_per_m2": 3.19, "asymmetry": 0.1, "isotope": "61Ni", "quadrupole_coupling_size_MHz": 12.5, "highest_NQR_line_MHz": 6.27}, "Ru": {"Vzz_1e21_V_per_m2": 0.72, "asymmetry": 0.0, "isotope": "101Ru", "quadrupole_coupling_size_MHz": 8.02, "highest_NQR_line_MHz": 2.41}, "Pt": {"Vzz_1e21_V_per_m2": 0.93, "asymmetry": 0.0, "Vzz_axis": "along c"}}}, "ground_state": {"method": "r²SCAN", "program": "our DFT code", "energy_above_hull_meV_per_atom": 57, "magnetic_order": "ferromagnetic"}, "notes_on_the_results": {"notes": ["At Pt, a coarser mesh of k-points changes the gradient by 13%.", "By Löwdin's projections in our DFT code, Pt's d orbitals hold 9.11 electrons, and dxy + dx²−y² − (dxz + dyz)/2 − dz² is 0.00, with z along the axis of Vzz. These counts move charge from anions to cations, so they compare only between sites with like neighbours, and to about 0.03 electron. A positive imbalance makes Vzz more positive, but uneven p orbitals, which aren't counted, often outweigh it.", "The gradient at Pt is what is left of large parts that cancel.", "The gradient at Ni1, Ni2 and Ni3 is less sure than the known error says. In our repeats of gradients over 0.3 × 10²¹ V/m² that passed our other checks, our DFT code's and VASP's sizes differed by over a quarter at 17 of 48 sites of Ni, against 4% of the sites of most other elements.", "At Ni1, Ni2, Ni3 and Ru, a coarser mesh of k-points may change the gradient by up to a quarter, or by 0.04 × 10²¹ V/m² where it is small."]}, "run_times": {"this_property": ["Our DFT code, r²SCAN single point with electric field gradients (8 atoms, 4,096 k-points, spin-polarised): 44 s on 16 vCPUs (Intel Xeon).", "Our DFT code, r²SCAN single point with electric field gradients on a coarser k-mesh as a check, 3 runs (8 atoms, 1,960 k-points, spin-polarised): 75 s to 3.1 min each on 4 vCPUs (Intel Xeon), summing to 5.7 min.", "Our DFT code, r²SCAN search for the lowest filling of the orbitals with electric field gradients on a coarser k-mesh as a check (8 atoms, 1,960 k-points, spin-polarised): 2.8 min on 4 vCPUs (Intel Xeon).", "Our DFT code, r²SCAN single point (8 atoms, 968 k-points, spin-polarised): 1.7 min on 4 vCPUs (AMD EPYC).", "Together these used 52 vCPU-minutes."]}}